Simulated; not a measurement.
{"formula": "RbCdIn2Br5", "space_group": "I4/mcm", "property": "electric field gradients and quadrupole couplings", "method": {"name": "r²SCAN+rVV10", "program": "dft", "known_error": "In our tests on 74 crystals, 83 quadrupole couplings of various elements lay typically 10% from the measured ones, and within 25% four times in five, though small ones can be far off."}, "notes": ["The gradients are for atoms at rest. Vzz is the tensor's principal value of largest size. A coupling is the size of eQVzz/h, for the isotope's tabulated quadrupole moment Q (Stone, IAEA, INDC(NDS)-0833, 2021). A site's number counts its element's sites in the structure's order.", "Spin–orbit coupling is left out, which can move the gradients at and beside In. In our tests it moved some heavy elements' by next to nothing, and Bi's in Bi₂Se₃ by over half.", "The remaining notes are on the crystal's structure and ground state.", "The gap of a halide in r²SCAN+rVV10 is typically 25 to 35% too narrow, by our tests."], "caution": "Some of these results are doubtful; see the notes after them.", "structure": {"cell": {"a": 8.399, "c": 16.193}, "sites": [["Rb", "4a", 0, 0, 0.25], ["Cd", "4b", 0, 0.5, 0.25], ["In", "8h", 0.1487, 0.6487, 0], ["Br", "4c", 0, 0, 0], ["Br", "16l", 0.1704, 0.6704, 0.3518]], "relaxed_in": "r²SCAN+rVV10", "starting_structure": "a calculated one from the Alexandria database"}, "values": {"sites": {"Rb": {"Vzz_1e21_V_per_m2": 0.35, "asymmetry": 0.0, "isotope": "87Rb", "quadrupole_coupling_size_MHz": 1.12, "highest_NQR_line_MHz": 0.561}, "Cd": {"Vzz_1e21_V_per_m2": -3.22, "asymmetry": 0.0}, "In": {"Vzz_1e21_V_per_m2": 3.7, "asymmetry": 0.86, "isotope": "115In", "quadrupole_coupling_size_MHz": 69.1, "highest_NQR_line_MHz": 10.8}, "Br1": {"Vzz_1e21_V_per_m2": -12.7, "asymmetry": 0.0, "Vzz_axis": "along c", "isotope": "79Br", "quadrupole_coupling_size_MHz": 94.4, "highest_NQR_line_MHz": 47.2}, "Br2": {"Vzz_1e21_V_per_m2": 25.0, "asymmetry": 0.09, "Vzz_axis": "towards a neighbouring Cd", "isotope": "79Br", "quadrupole_coupling_size_MHz": 187, "highest_NQR_line_MHz": 93.4}}}, "ground_state": {"method": "r²SCAN+rVV10", "program": "dft", "energy_above_hull_meV_per_atom": 31, "magnetic_order": "none"}, "notes_on_the_results": {"notes": ["By Löwdin's projections, Br1's p orbital along the axis of Vzz holds 1.93 electrons, and the two across it 1.75 each on average; Br2's p orbital along the axis of Vzz holds 1.74 electrons, and the two across it 1.91 each on average. These counts move charge from anions to cations, so they compare only between sites with like neighbours, and to about 0.03 electron. In our tests an imbalance of under 0.2 electron followed the gradient poorly.", "Where the asymmetry is near 1, Vzz's sign and axis say little."]}, "run_times": {"this_property": ["r²SCAN+rVV10 single point with electric field gradients (18 atoms, 75 k-points): 73 s on 4 vCPUs (Intel Xeon).", "r²SCAN+rVV10 single point (18 atoms, 75 k-points): 68 s on 4 vCPUs (Intel Xeon).", "Together these used 9.4 vCPU-minutes."]}}